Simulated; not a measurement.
{"formula": "ScAl7N8", "space_group": "Cm", "property": "a dopant's or impurity's charge states, levels and formation energy", "of": {"defect": "interstitial Ti"}, "series": ["Guests between the atoms in ScAl7N8 (Cm)", "Ti between the atoms in different crystals"], "results": {"r²SCAN": {"method": {"name": "r²SCAN supercell at one k-point, searched from several starting structures in PBEsol, with more supplied afterwards, corrected for its size, and set against HSE06's band edges, with the energies of the states that are stable or nearly so from a larger supercell of 128 atoms", "program": "VASP 6.6.1 for the supercells and the alignment of the band edges, and our DFT code for the host's permittivities, gap in HSE06 and competing phases, with our own scripts for the search, the relaxations and the size correction", "known_error": "As it's run here, against 10 measured levels of interstitials (all in Si or Ge), this method was 0.08 eV off on average, or 7% of the gap (18% at worst), where guessing mid-gap is 27% off. Any that it didn't find in the gap (2) count as at its edge. That passed our mark. The tests of the method as it's run here weren't blind: the calculation, and our rules for which values count, were refined after results on those cases had been seen, though nothing was fitted to them. Formation energies were checked only for 8 interstitial 3d metals in Si, and were 0.43 eV (16%) from measured ones on average, and mostly too low.", "formation_energies": "They are VASP's, all lowered by 0.08 eV, which is our DFT code's difference from it on single points at a charge of +2, each with its own elements. That is because VASP's PAW files here are lighter. At a charge of +4 the shifted energy still lies about 0.13 eV above our DFT code's."}, "values": {"host_band_gap_in_HSE06_eV": 5.35, "stable_charges": [4, 3, 2, 1, 0, -1, -3], "further_charges_may_be_stable": true, "transition_levels": [{"charges": "+4/+3", "above_valence_band_eV": 2.4, "below_conduction_band_eV": 2.94}, {"charges": "+3/+2", "above_valence_band_eV": 2.42, "below_conduction_band_eV": 2.92}, {"charges": "+2/+1", "above_valence_band_eV": 3.74, "below_conduction_band_eV": 1.61}, {"charges": "+1/0", "above_valence_band_eV": 4.7, "below_conduction_band_eV": 0.65}, {"charges": "0/-1", "above_valence_band_eV": 5.1, "below_conduction_band_eV": 0.25}, {"charges": "-1/-3", "above_valence_band_eV": 5.22, "below_conduction_band_eV": 0.13}], "formation_energy_with_fermi_level_at_valence_band_top_eV": {"+4": -5.47, "+3": -3.06, "+2": -0.64, "+1": 3.1, "0": 7.8, "-1": 12.89, "-2": 18.13, "-3": 23.33, "-4": 29.12}, "formation_energy_with_fermi_level_in_mid_gap_eV": 4.71, "growth_for_these_energies": {"favours_the_defect": "most", "chemical_potentials_from_elements_at_0_K_eV": {"Ti": -0.99}, "in_equilibrium_with": ["the phases into which the crystal would decompose, in its place", "solid TiAl₃", "solid AlN from the Materials Project", "solid AlTi₄N₃ from the Materials Project"]}, "unpaired_electrons": {"+4": 0, "+3": 1, "+2": 2, "+1": 3, "0": null, "-1": 1, "-3": 1}, "capture_of_a_carrier": {"charge_before": 3, "captures": "electron", "zero_phonon_line_eV": 2.92, "relaxation_energy_eV": 0.69, "mean_phonon_energy_meV": 79, "huang_rhys_factor": 8.7, "classical_barrier_to_nonradiative_capture_eV": 1.8, "emission_peak_if_radiative_eV": 2.23, "emission_width_at_300_K_eV": 0.58}}, "bader_charges": {"method": "Bader's partition of r²SCAN's density in our DFT code, on VASP's structures and spins, in units of e. They are usually much smaller than formal charges.", "by_the_cell's_charge": {"+4": {"guest": 2.09, "nearest_neighbours": [{"element": "N", "count": 4, "mean_charge": -2.14, "in_the_perfect_crystal": -2.34}]}, "+3": {"guest": 1.65, "nearest_neighbours": [{"element": "N", "count": 5, "mean_charge": -2.29, "in_the_perfect_crystal": -2.43}]}, "+2": {"guest": 1.3, "nearest_neighbours": [{"element": "Al", "count": 3, "mean_charge": 2.48, "in_the_perfect_crystal": 2.5}, {"element": "N", "count": 6, "mean_charge": -2.35, "in_the_perfect_crystal": -2.42}]}, "+1": {"guest": 0.9, "nearest_neighbours": [{"element": "Al", "count": 5, "mean_charge": 2.46, "in_the_perfect_crystal": 2.5}, {"element": "N", "count": 6, "mean_charge": -2.38, "in_the_perfect_crystal": -2.42}]}, "0": {"guest": 0.65, "nearest_neighbours": [{"element": "Al", "count": 5, "mean_charge": 2.41, "in_the_perfect_crystal": 2.5}, {"element": "N", "count": 6, "mean_charge": -2.38, "in_the_perfect_crystal": -2.42}]}, "−1": {"guest": 0.83, "nearest_neighbours": [{"element": "Al", "count": 1, "mean_charge": 1.31, "in_the_perfect_crystal": 2.5}, {"element": "N", "count": 4, "mean_charge": -2.33, "in_the_perfect_crystal": -2.42}]}, "−3": {"guest": 0.52, "nearest_neighbours": [{"element": "Al", "count": 1, "mean_charge": 1.76, "in_the_perfect_crystal": 2.5}, {"element": "N", "count": 4, "mean_charge": -2.38, "in_the_perfect_crystal": -2.42}]}}}, "second_code": {"method": "Our DFT code repeated the stable states in r²SCAN as single points on VASP's structures and spins, with its own PAW files and its own energies of the elements. It then searched each for a lower electronic state, with the spin free and the atoms held. The structures, the band edges, any change in a larger supercell and any hydrogen-like estimate are taken from the first calculation, so those aren't checked.", "levels_above_valence_band": {"(+4/+3)": {"VASP_eV": 2.4, "dft_eV": 2.5, "difference_as_percent_of_the_gap": 1.7}, "(+3/+2)": {"VASP_eV": 2.42, "dft_eV": 2.46, "difference_as_percent_of_the_gap": 0.6}, "(+2/+1)": {"VASP_eV": 3.74, "dft_eV": 3.76, "difference_as_percent_of_the_gap": 0.4}, "(+1/0)": {"VASP_eV": 4.7, "dft_eV": 4.7, "difference_as_percent_of_the_gap": 0.0}, "(0/−1)": {"VASP_eV": 5.1, "dft_eV": 5.11, "difference_as_percent_of_the_gap": 0.3}, "(−1/−3)": {"VASP_eV": 5.22, "dft_eV": 5.21, "difference_as_percent_of_the_gap": -0.1}}, "formation_energy_from_the_elements_in_mid_gap": {"VASP_eV": 3.8, "dft_eV": 3.72, "difference_as_percent": -2.1}, "search_by_charge": {"+4": "It found no state more than 0.05 eV lower.", "+3": "It found no state more than 0.05 eV lower.", "+2": "It found no state more than 0.05 eV lower.", "+1": "It found no state more than 0.05 eV lower.", "0": "It found no state more than 0.05 eV lower.", "−1": "It found no state more than 0.05 eV lower.", "−3": "It found no state more than 0.05 eV lower."}}, "g0w0": {"method": "Our DFT code ran G₀W₀ from r²SCAN, without spin–orbit coupling, on the host's own cell, with a k-mesh of 3×3×3, and on the defect's closed shells, with the supercell's 64 sites and one k-point. A closed shell's quasiparticle gives the level with the atoms held, and our own code corrects that for the cell's size, taking its charge as a point. VASP's energy of the relaxation that follows is added where an electron leaves, and subtracted where one arrives. A level that takes several electrons at once is the mean of its steps. These levels weren't converged in the cell's size or checked against measurements, and a d or f level can depend strongly on the functional from which G₀W₀ starts.", "host's_gap_eV": 5.98, "levels": {"(+4/+3)": {"r²SCAN's_level_as_percent_of_HSE06's_gap": 45, "G₀W₀'s_level_above_its_valence_band_eV": 2.62, "as_percent_of_its_gap": 44, "steps": [{"from_charge": 4, "to_charge": 3, "G₀W₀'s_level_with_the_atoms_held_eV": 3.72, "r²SCAN's_relaxation_energy_eV": 0.63, "change_in_a_larger_supercell_eV": -0.47, "doubt": "The guest has a host atom's site at a charge of +4 but not at +3, so this relaxation energy includes that rearrangement."}]}, "(−1/−3)": {"r²SCAN's_level_as_percent_of_HSE06's_gap": 98, "G₀W₀'s_level_above_its_valence_band_eV": 5.59, "as_percent_of_its_gap": 93, "steps": [{"from_charge": -2, "to_charge": -1, "G₀W₀'s_level_with_the_atoms_held_eV": 5.04, "r²SCAN's_relaxation_energy_eV": 0.55, "change_in_a_larger_supercell_eV": 0.04}, {"from_charge": -2, "to_charge": -3, "G₀W₀'s_level_with_the_atoms_held_eV": 6.79, "r²SCAN's_relaxation_energy_eV": 1.07, "change_in_a_larger_supercell_eV": -0.17}]}}}}, "HSE06": {"method": {"name": "HSE06 supercell at one k-point, with the atoms relaxed from where r²SCAN left them after a search in PBEsol, and from the structures that were supplied afterwards, and corrected for its size, with r²SCAN's changes of energy in a larger supercell of 128 atoms", "program": "Our DFT code, after the semilocal runs in VASP 6.6.1, with our own scripts for the search, the relaxations and the size correction", "known_error": "As it's run here, against 9 measured levels of interstitials (all in Si or Ge), this method was 0.13 eV off on average, or 12% of the gap (28% at worst), where guessing mid-gap is 26% off. Any that it didn't find in the gap (2) count as at its edge. That missed our pass mark, since it lacked over a fifth of the levels. It gave no value for 1 more. The tests of the method as it's run here weren't blind: the calculation, and our rules for which values count, were refined after results on those cases had been seen, though nothing was fitted to them."}, "values": {"host_band_gap_eV": 5.35, "stable_charges": [4, 3, 2, 1, 0, -3], "further_charges_may_be_stable": true, "transition_levels": [{"charges": "+4/+3", "above_valence_band_eV": 2.3, "below_conduction_band_eV": 3.05}, {"charges": "+3/+2", "above_valence_band_eV": 2.34, "below_conduction_band_eV": 3.0}, {"charges": "+2/+1", "above_valence_band_eV": 3.8, "below_conduction_band_eV": 1.54}, {"charges": "+1/0", "above_valence_band_eV": 4.69, "below_conduction_band_eV": 0.66}, {"charges": "0/-3", "above_valence_band_eV": 5.12, "below_conduction_band_eV": 0.22}], "capture_of_a_carrier": {"charge_before": 3, "captures": "electron", "zero_phonon_line_eV": 3.0, "relaxation_energy_eV": 0.8, "mean_phonon_energy_meV": 82, "huang_rhys_factor": 9.7, "classical_barrier_to_nonradiative_capture_eV": 1.51, "emission_peak_if_radiative_eV": 2.2, "emission_width_at_300_K_eV": 0.63}}}, "DD-RSH-CAM": {"method": {"name": "DD-RSH-CAM supercell at one k-point, with the atoms relaxed from where r²SCAN left them after a search in PBEsol, and from the structures that were supplied afterwards, and corrected for its size, with r²SCAN's changes of energy in a larger supercell of 128 atoms", "program": "Our DFT code, after the semilocal runs in VASP 6.6.1, with our own scripts for the search, the relaxations and the size correction", "known_error": "As it's run here, against 9 measured levels of interstitials (all in Si or Ge), this method was 0.23 eV off on average, or 20% of the gap (54% at worst), and mostly too high, where guessing mid-gap is 26% off. Any that it didn't find in the gap (2) count as at its edge. That missed our pass mark, since it lacked over a fifth of the levels. It gave no value for 1 more. The tests of the method as it's run here weren't blind: the calculation, and our rules for which values count, were refined after results on those cases had been seen, though nothing was fitted to them."}, "values": {"host_band_gap_eV": 6.0, "stable_charges": [4, 3, 2, 1, 0, -3], "transition_levels": [{"charges": "+4/+3", "above_valence_band_eV": 2.7, "below_conduction_band_eV": 3.31}, {"charges": "+3/+2", "above_valence_band_eV": 2.81, "below_conduction_band_eV": 3.19}, {"charges": "+2/+1", "above_valence_band_eV": 4.48, "below_conduction_band_eV": 1.52}, {"charges": "+1/0", "above_valence_band_eV": 5.3, "below_conduction_band_eV": 0.7}, {"charges": "0/-3", "above_valence_band_eV": 5.74, "below_conduction_band_eV": 0.27}], "capture_of_a_carrier": {"charge_before": 3, "captures": "electron", "zero_phonon_line_eV": 3.19, "relaxation_energy_eV": 0.87, "mean_phonon_energy_meV": 85, "huang_rhys_factor": 10.3, "classical_barrier_to_nonradiative_capture_eV": 1.54, "emission_peak_if_radiative_eV": 2.32, "emission_width_at_300_K_eV": 0.67}}}}, "agreement": "The functionals r²SCAN, HSE06 and DD-RSH-CAM agree that this defect can turn positive (a donor level) or negative (an acceptor level), but not on its charges: in r²SCAN it is stable at a charge of +4, +3, +2, +1, 0, −1 and −3; in HSE06 and DD-RSH-CAM at +4, +3, +2, +1, 0 and −3. A level counts here however deep it is, and needn't dope the crystal. Further charges may be stable in r²SCAN and HSE06. Of the levels that can be compared, (+2/+1) differs most: r²SCAN, HSE06 and DD-RSH-CAM put it 70%, 71% and 75% of the way up their gaps, and differ by 5% of the gap. These results aren't independent: they share the structures that were supplied, the hybrids otherwise start from r²SCAN's structures and spins, or from each other's, and try no other charge, and r²SCAN takes HSE06's band edges.", "formation_energy_from_the_elements_in_mid_gap": {"about": "The guest comes from its element at 0 K, and any atom that it replaces returns to its own, so no compound limits their chemical potentials. The Fermi level is in the middle of HSE06's gap, and each method has its own lowest charge there. The elements have r²SCAN's structures and magnetic orders in each method, but for weak moments and moves worth under 0.05 eV, and any change that r²SCAN found in a larger supercell is added in each. Unless it's noted otherwise, the r²SCAN and rev-vdW-DF2 values are VASP's, shifted by our DFT code's difference from it on single points in r²SCAN. The HSE06 value comes from the same code and supercells as its levels, with no dispersion forces. The rev-vdW-DF2 value comes from single points in VASP on r²SCAN's structures and spins, at each charge within 0.5 eV of the lowest in r²SCAN. HSE06's and rev-vdW-DF2's formation energies haven't been checked against measurements. HSE06's value rests on elemental Ti, and a hybrid is poorly suited to a metal with partly filled d bands.", "r²SCAN": {"program": "VASP, shifted towards our DFT code", "charge": 2, "energy_eV": 3.72}, "HSE06": {"program": "our DFT code", "charge": 2, "energy_eV": 3.33, "by_charge_with_fermi_level_at_valence_band_top_eV": {"+4": -6.66, "+3": -4.36, "+2": -2.02, "+1": 1.78, "0": 6.47, "−3": 21.84}}, "rev-vdW-DF2": {"program": "VASP, shifted towards our DFT code", "charge": 2, "energy_eV": 4.23}, "agreement": {"on_the_sign": "they agree", "spread_eV": 0.9, "spread_as_percent_of_the_mean_size": 24}}, "explaining_quantities": {"about": "These are for the first supercell, and the charges that came out stable, except those whose energy is only an estimate. Each functional relaxes from the last one's structure, and stops once it's predicted to gain under 8 meV more (16 in r²SCAN, after its first step), so distances may be a few hundredths of an Å off its own minimum, or still the last one's. One k-point can split bonds that should be equal, by as much as 6% for a soft centre in a narrow gap, and so a splitting of that size doesn't show a real distortion. A guest's move off its site may be false too. Orbitals are Kohn–Sham ones at the supercell's one k-point, which misses the band edges, and count from that functional's own valence-band top with no correction for the cell's charge, so they aren't transition levels. The nearest atoms needn't all be bonded.", "host_band_edges_on_r²SCAN's_structure_with_the_mean_potentials_aligned": {"r²SCAN": {"valence_band_top_eV": 0.0, "conduction_band_bottom_eV": 4.67}, "HSE06": {"valence_band_top_eV": -0.62, "conduction_band_bottom_eV": 4.72}}, "host_static_permittivity_in_r²SCAN_principal_values": [8.4, 8.5, 10.1], "r²SCAN": {"moments_and_shares": "within VASP's atomic spheres", "by_charge": {"+4": {"nearest_atoms_Å": {"N": [1.9, 1.91, 1.91, 1.95]}, "largest_move_of_a_host_atom_Å": 3.6, "the_cell's_moment_μB": 0, "highest_filled_orbital": {"eV": 0.05, "percent_on_the_guest": 0}, "lowest_empty_orbital": {"eV": 3.81, "percent_on_the_guest": 62}}, "+3": {"nearest_atoms_Å": {"N": [1.91, 2.16, 2.16, 2.19, 2.19]}, "largest_move_of_a_host_atom_Å": 0.97, "the_cell's_moment_μB": 1, "moment_on_the_guest_μB": 0.8, "highest_filled_orbital": {"eV": 1.72, "percent_on_the_guest": 83}, "lowest_empty_orbital": {"eV": 2.91, "percent_on_the_guest": 79}}, "+2": {"nearest_atoms_Å": {"N": [2.09, 2.21, 2.21, 2.22, 2.22, 2.47], "Al": [2.39, 2.39, 2.44, 2.57, 2.57]}, "largest_move_of_a_host_atom_Å": 0.97, "the_cell's_moment_μB": 2, "moment_on_the_guest_μB": 1.43, "highest_filled_orbital": {"eV": 2.46, "percent_on_the_guest": 78}, "lowest_empty_orbital": {"eV": 3.68, "percent_on_the_guest": 78}}, "+1": {"nearest_atoms_Å": {"N": [2.2, 2.24, 2.24, 2.29, 2.29, 2.54], "Al": [2.34, 2.41, 2.41, 2.57, 2.57]}, "largest_move_of_a_host_atom_Å": 0.96, "the_cell's_moment_μB": 3, "moment_on_the_guest_μB": 1.85, "highest_filled_orbital": {"eV": 3.25, "percent_on_the_guest": 72}, "lowest_empty_orbital": {"eV": 4.52, "percent_on_the_guest": 45}}, "0": {"is_settled": false, "nearest_atoms_Å": {"N": [2.18, 2.24, 2.24, 2.33, 2.34, 2.65], "Al": [2.28, 2.47, 2.47, 2.56, 2.57]}, "largest_move_of_a_host_atom_Å": 0.86, "the_cell's_moment_μB": 2, "moment_on_the_guest_μB": 1.35, "highest_filled_orbital": {"eV": 3.49, "percent_on_the_guest": 44}, "lowest_empty_orbital": {"eV": 4.46, "percent_on_the_guest": 47}}, "-1": {"nearest_atoms_Å": {"N": [2.06, 2.1, 2.12, 2.48], "Al": [2.34]}, "largest_move_of_a_host_atom_Å": 1.81, "the_cell's_moment_μB": 1, "moment_on_the_guest_μB": 0.49, "highest_filled_orbital": {"eV": 3.47, "percent_on_the_guest": 49}, "lowest_empty_orbital": {"eV": 4.31, "percent_on_the_guest": 41}}, "-3": {"nearest_atoms_Å": {"N": [2.02, 2.04, 2.29, 2.43], "Al": [2.34]}, "largest_move_of_a_host_atom_Å": 1.64, "the_cell's_moment_μB": 1, "moment_on_the_guest_μB": 0.28, "highest_filled_orbital": {"eV": 3.42, "percent_on_the_guest": 55}, "lowest_empty_orbital": {"eV": 4.22, "percent_on_the_guest": 44}}}}, "HSE06": {"moments_and_shares": "Hirshfeld's and Voronoi's, in our DFT code", "by_charge": {"+4": {"nearest_atoms_Å": {"N": [1.89, 1.89, 1.89, 1.94]}, "largest_move_of_a_host_atom_Å": 3.6, "the_cell's_moment_μB": 0, "highest_filled_orbital": {"eV": 0.02, "percent_on_the_guest": 0}, "lowest_empty_orbital": {"eV": 4.89, "percent_on_the_guest": 31}}, "+3": {"nearest_atoms_Å": {"N": [1.9, 2.16, 2.16, 2.17, 2.17]}, "largest_move_of_a_host_atom_Å": 0.98, "the_cell's_moment_μB": 1, "moment_on_the_guest_μB": 0.77, "highest_filled_orbital": {"eV": 1.41, "percent_on_the_guest": 65}, "lowest_empty_orbital": {"eV": 4.15, "percent_on_the_guest": 54}}, "+2": {"nearest_atoms_Å": {"N": [2.09, 2.2, 2.2, 2.22, 2.22, 2.46], "Al": [2.4, 2.4, 2.47, 2.58, 2.58]}, "largest_move_of_a_host_atom_Å": 0.99, "the_cell's_moment_μB": 2, "moment_on_the_guest_μB": 1.37, "highest_filled_orbital": {"eV": 2.43, "percent_on_the_guest": 60}, "lowest_empty_orbital": {"eV": 4.99, "percent_on_the_guest": 50}}, "+1": {"nearest_atoms_Å": {"N": [2.2, 2.24, 2.24, 2.27, 2.27, 2.53], "Al": [2.37, 2.41, 2.41, 2.58, 2.58]}, "largest_move_of_a_host_atom_Å": 0.96, "the_cell's_moment_μB": 3, "moment_on_the_guest_μB": 1.82, "highest_filled_orbital": {"eV": 3.49, "percent_on_the_guest": 54}, "lowest_empty_orbital": {"eV": 5.57, "percent_on_the_guest": 20}}, "0": {"nearest_atoms_Å": {"N": [2.17, 2.24, 2.24, 2.31, 2.32, 2.64], "Al": [2.3, 2.47, 2.47, 2.58, 2.59]}, "largest_move_of_a_host_atom_Å": 0.86, "the_cell's_moment_μB": 2, "moment_on_the_guest_μB": 1.36, "highest_filled_orbital": {"eV": 3.79, "percent_on_the_guest": 23}, "lowest_empty_orbital": {"eV": 5.45, "percent_on_the_guest": 22}}, "-3": {"nearest_atoms_Å": {"N": [1.99, 2.03, 2.28, 2.41], "Al": [2.33]}, "largest_move_of_a_host_atom_Å": 1.64, "the_cell's_moment_μB": 1, "moment_on_the_guest_μB": 0.32, "highest_filled_orbital": {"eV": 3.66, "percent_on_the_guest": 35}, "lowest_empty_orbital": {"eV": 5.11, "percent_on_the_guest": 21}}}}, "DD-RSH-CAM": {"moments_and_shares": "Hirshfeld's and Voronoi's, in our DFT code", "by_charge": {"+4": {"nearest_atoms_Å": {"N": [1.88, 1.89, 1.89, 1.93]}, "largest_move_of_a_host_atom_Å": 3.61, "the_cell's_moment_μB": 0, "highest_filled_orbital": {"eV": 0.01, "percent_on_the_guest": 0}, "lowest_empty_orbital": {"eV": 5.99, "percent_on_the_guest": 22}}, "+3": {"nearest_atoms_Å": {"N": [1.9, 2.16, 2.16, 2.17, 2.17]}, "largest_move_of_a_host_atom_Å": 0.99, "the_cell's_moment_μB": 1, "moment_on_the_guest_μB": 0.8, "highest_filled_orbital": {"eV": 0.88, "percent_on_the_guest": 64}, "lowest_empty_orbital": {"eV": 5.29, "percent_on_the_guest": 50}}, "+2": {"nearest_atoms_Å": {"N": [2.1, 2.19, 2.19, 2.22, 2.22, 2.46], "Al": [2.39, 2.39, 2.48, 2.58, 2.58]}, "largest_move_of_a_host_atom_Å": 0.99, "the_cell's_moment_μB": 2, "moment_on_the_guest_μB": 1.42, "highest_filled_orbital": {"eV": 2.16, "percent_on_the_guest": 60}, "lowest_empty_orbital": {"eV": 6.17, "percent_on_the_guest": 37}}, "+1": {"nearest_atoms_Å": {"N": [2.21, 2.24, 2.24, 2.27, 2.27, 2.53], "Al": [2.37, 2.41, 2.41, 2.58, 2.58]}, "largest_move_of_a_host_atom_Å": 0.96, "the_cell's_moment_μB": 3, "moment_on_the_guest_μB": 1.86, "highest_filled_orbital": {"eV": 3.59, "percent_on_the_guest": 53}, "lowest_empty_orbital": {"eV": 6.56, "percent_on_the_guest": 9}}, "0": {"nearest_atoms_Å": {"N": [2.18, 2.24, 2.24, 2.31, 2.32, 2.65], "Al": [2.31, 2.47, 2.47, 2.58, 2.59]}, "largest_move_of_a_host_atom_Å": 0.86, "the_cell's_moment_μB": 2, "moment_on_the_guest_μB": 1.46, "highest_filled_orbital": {"eV": 4.03, "percent_on_the_guest": 18}, "lowest_empty_orbital": {"eV": 6.44, "percent_on_the_guest": 17}}, "-3": {"nearest_atoms_Å": {"N": [2.0, 2.04, 2.3, 2.43], "Al": [2.32]}, "largest_move_of_a_host_atom_Å": 1.65, "the_cell's_moment_μB": 1, "moment_on_the_guest_μB": 0.25, "highest_filled_orbital": {"eV": 3.85, "percent_on_the_guest": 31}, "lowest_empty_orbital": {"eV": 6.02, "percent_on_the_guest": 19}}}}}, "structure": {"host": {"relaxed_in": "r²SCAN", "relaxed_by": "our DFT code", "cell": {"a": 10.037, "b": 6.322, "c": 7.426, "beta": 132.42}, "sites": [["Sc", "2a", 0, 0, 0], ["Al", "2a", 0.0914, 0, 0.6677], ["Al", "2a", 0.5068, 0, 0.0055], ["Al", "2a", 0.5827, 0, 0.6645], ["Al", "4b", 0.2545, 0.253, 0.5017], ["Al", "4b", 0.3413, 0.2476, 0.1728], ["N", "2a", 0.2063, 0, 1.0004], ["N", "2a", 0.2828, 0, 0.6684], ["N", "2a", 0.7005, 0, 0.0034], ["N", "2a", 0.7621, 0, 0.6476], ["N", "4b", 0.0329, 0.2643, 0.1804], ["N", "4b", 0.4455, 0.2523, 0.5034]], "starting_structure": "an ordered model of a disordered alloy, made by putting other elements into a structure from the Materials Project or the Crystallography Open Database and relaxing it with the learned potential PET-OMat"}, "defect_in_r²SCAN": {"supercell_vectors_Å": [[-5.012, 6.322, 5.48], [5.012, 6.322, -5.48], [-5.026, 6.322, -5.484]], "the_16_nearest_atoms_from_the_guest_by_charge_Å": {"+4": [["N", -0.24, 0.0, -1.88], ["N", -0.64, 1.54, 0.92], ["N", -0.64, -1.54, 0.92], ["N", 1.95, 0.0, 0.02], ["Al", 2.44, 1.58, 0.97], ["Al", 2.44, -1.58, 0.97], ["Al", -0.08, -3.1, -0.03], ["Al", -0.08, 3.1, -0.03], ["Al", 2.5, 0.0, -1.83], ["Al", -2.57, -1.56, 0.95], ["Al", -2.57, 1.56, 0.95], ["Al", -0.02, 1.55, 2.75], ["Al", -0.02, -1.55, 2.75], ["Al", 0.2, -1.7, -2.7], ["Al", 0.2, 1.7, -2.7], ["N", -3.28, 0.0, 0.12]], "+3": [["N", 1.37, 0.0, -1.33], ["N", -1.56, -1.44, -0.4], ["N", -1.56, 1.44, -0.4], ["N", 0.95, -1.53, 1.25], ["N", 0.95, 1.53, 1.25], ["Al", -1.87, 0.0, -1.57], ["Al", -1.05, -1.71, 1.43], ["Al", -1.05, 1.71, 1.43], ["N", -1.5, 0.0, 2.07], ["Al", 1.83, -1.74, -0.5], ["Al", 1.83, 1.74, -0.5], ["Al", 1.68, 0.0, 2.27], ["Sc", -0.95, 3.14, -1.43], ["Sc", -0.95, -3.14, -1.43], ["Al", 1.6, 0.0, -3.28], ["N", 1.13, -3.16, -1.43]], "+2": [["N", 1.53, 0.0, -1.44], ["N", 1.0, 1.56, 1.2], ["N", 1.01, -1.56, 1.2], ["N", -1.59, -1.48, -0.48], ["N", -1.59, 1.48, -0.48], ["Al", -1.01, -1.71, 1.33], ["Al", -1.01, 1.71, 1.33], ["Al", -1.83, 0.0, -1.62], ["N", -1.47, 0.0, 1.99], ["Al", 1.84, 1.69, -0.59], ["Al", 1.84, -1.7, -0.59], ["Al", 1.71, 0.0, 2.2], ["Sc", -0.9, 3.12, -1.5], ["Sc", -0.9, -3.12, -1.5], ["N", 1.17, -3.16, -1.5], ["N", 1.18, 3.16, -1.5]], "+1": [["N", 1.73, 0.0, -1.36], ["N", -1.63, -1.5, -0.34], ["N", -1.63, 1.5, -0.34], ["N", 1.05, -1.56, 1.31], ["N", 1.05, 1.56, 1.31], ["Al", -1.78, 0.0, -1.52], ["Al", -0.95, -1.7, 1.43], ["Al", -0.95, 1.7, 1.43], ["N", -1.44, 0.0, 2.1], ["Al", 1.88, -1.68, -0.48], ["Al", 1.88, 1.68, -0.48], ["Al", 1.73, 0.0, 2.28], ["Sc", -0.85, 3.07, -1.38], ["Sc", -0.85, -3.07, -1.38], ["Al", 1.71, 0.0, -3.24], ["N", 1.24, -3.16, -1.4]], "0, not settled": [["N", 1.82, -0.01, -1.2], ["N", -1.66, -1.5, -0.21], ["N", -1.67, 1.49, -0.2], ["Al", -1.66, 0.0, -1.56], ["N", 1.03, 1.56, 1.4], ["N", 1.03, -1.57, 1.4], ["Al", -0.97, 1.68, 1.53], ["Al", -0.96, -1.69, 1.52], ["Al", 1.89, 1.69, -0.38], ["Al", 1.89, -1.7, -0.37], ["N", -1.44, -0.01, 2.22], ["Al", 1.71, -0.01, 2.36], ["Sc", -0.84, 2.98, -1.29], ["Sc", -0.85, -3.01, -1.29], ["Al", 1.65, -0.01, -3.09], ["N", 1.25, 3.16, -1.31]], "-1": [["N", -0.23, 0.05, 2.05], ["N", -0.07, 1.76, -1.13], ["N", -0.11, -1.77, -1.17], ["Al", 2.0, -1.08, 0.54], ["N", -2.47, 0.14, 0.01], ["Al", -1.97, 1.64, -1.03], ["Al", -2.08, 0.04, 1.86], ["Sc", -2.15, -1.61, -1.04], ["Al", 0.51, -1.55, 2.63], ["Al", 0.72, 1.54, 2.62], ["Al", 0.53, -3.08, -0.05], ["Al", 0.66, 3.14, -0.08], ["Sc", 2.82, 1.34, -0.85], ["Al", 0.68, -1.58, -2.82], ["Al", 0.61, 1.58, -2.86], ["N", 0.06, 3.12, 1.72]], "-3": [["N", -0.22, -0.27, 1.99], ["N", -0.16, 1.59, -1.26], ["N", 0.05, -2.0, -1.11], ["Al", 1.81, -1.45, -0.27], ["N", -2.43, -0.09, -0.02], ["Al", -2.04, 1.4, -1.08], ["Al", -2.06, -0.23, 1.81], ["Al", 0.77, 1.24, 2.49], ["Al", 0.69, 2.86, -0.16], ["Sc", -2.08, -1.82, -1.08], ["Sc", 2.84, 1.05, -0.93], ["Al", 0.56, -1.84, 2.59], ["Al", 0.57, 1.33, -2.96], ["N", 0.08, 2.87, 1.64], ["Al", 0.66, -1.85, -2.88], ["Al", 0.38, -3.54, -0.08]]}}}, "notes": {"on all the methods": ["Charges from +4 to −4 were calculated, in a supercell of 64 atoms whose images lie 9.8 Å apart. There, at one mean-value k-point, away from Γ, VASP relaxed 236 defect structures with PBEsol, and then, with r²SCAN, the best at each charge that the defect held. A relaxation stops, often at its first step in the second functional, once it is predicted to gain under 4 meV more in the first or 8 meV in the second (16 after its first step), and that gain is counted. One that runs out of steps may have up to 50 meV left. The size correction (after Kumagai and Oba) uses a static permittivity of 8.4 to 10.1 by axis. Of the structures in PBEsol, 108 began from random places, at charges of +4, +3, +2, +1, 0, −1, −2, −3 and −4. Where PBEsol left other forms near the best there, the lowest few were relaxed in r²SCAN too. Last, eight in PBEsol began from the best structure of a nearby charge. That stage, with its finds carried to nearby charges, lowered the first supercell's own state by 0.17 eV at −2. Since the first supercell's size can decide between close structures, three more of them, at charges of −1, −2 and −3, were relaxed in r²SCAN in a larger one too. No clearly lower state came of that. After all that, one more structure was supplied, since other runs of ours suggested a lower state or a further stable charge. At +4 there was one that we had reached by relaxations, at this charge or others, from a structure that our searches by DFT had found for another guest in this crystal. That one was relaxed in r²SCAN in the first supercell and, if it was sound there, in the larger one, which decides. That lowered r²SCAN's own state by 0.96 eV at +4. Each form that we had reached so was also tried in PBEsol at any nearby charge where it seemed promising, and only the best were supplied.", "But for what was supplied, only its likeliest places and some random ones were calculated, so a lower one may have been missed.", "A guest that takes a host atom's site, and leaves that atom between the others, can count as this defect too, but the search often misses such forms. The values aren't compared with those of the two as separate defects, which may cost less.", "At a charge of +4 it has in effect taken one Sc's site in the first supercell, so the atom without a site is the host's.", "Only the nearest neighbours are listed, so longer bonds may be left out.", "Every value leaves out spin–orbit coupling, which in r²SCAN hardly changes the host's gap.", "The host was relaxed with its symmetry kept. On a coarser k-mesh that both codes took, VASP's gap with the supercell's PAW files differs from our DFT code's in HSE06 by −0.011 eV (−0.2%), and in DD-RSH-CAM by −0.051 eV (−0.8%). The conduction-band bottom is set by our DFT code's gap, so depths below it from VASP's cells would change by as much against VASP's own.", "DD-RSH-CAM's share of exact exchange comes from the electronic permittivity in r²SCAN, and wasn't made self-consistent. Fitted to the screening in the random-phase approximation on r²SCAN's bands, its inverse range is 1.42 Å⁻¹.", "The search can still miss a lower structure. In 91 settled defects of a random sample, twelve further random starting structures at each charge that they held lowered the least energy at some Fermi level by over 0.1 eV in 11, in r²SCAN's first supercell. The median of those falls was 0.4 eV (17% of the gap), and the largest 1.9 eV. Counting unstable charges too, 27 of 424 states fell by over 0.1 eV. This record's values include no such further random structures.", "At a charge of −2, the stage with random starts replaced the search's earlier state, for a gain of under 0.5 eV. That earlier state may not have gone on to any larger supercell or hybrid, where it could be the lower. ", "To scale any error here, 0.1 eV is 1.9% of this crystal's gap in HSE06. The tests and other runs of ours that the methods' notes cite mostly used earlier builds of the programs."], "on r²SCAN": ["Aligned by the mean electrostatic potential, HSE06's valence-band top lies 0.62 eV below r²SCAN's, and its conduction-band bottom 0.05 eV above r²SCAN's, whose gap is 4.67 eV with the supercell's settings. Unless it is said below, a deep level stays put while those edges move, so its depth changes by that edge's shift.", "With r²SCAN, VASP also relaxed the states that are stable or nearly so in a larger supercell, of 128 atoms whose images lie 11.9 Å apart, and corrected them likewise. That changed their energies by +0.38 eV at +4, −0.10 eV at +3, 0.00 eV at +2, +0.15 eV at +1, +0.25 eV at 0, +0.38 eV at −1, +0.42 eV at −2 and +0.24 eV at −3. The results include those changes, while the structures and the relaxation that follows a capture are the first cell's. Any other charge takes the change of the nearest one that was repeated. Counting from the valence-band top, the first cell alone gave (+4/+2) at 2.60 eV; (+2/+1) at 3.58 eV; (+1/0) at 4.60 eV; (0/−1) at 4.97 eV; (−1/−2) at 5.20 eV. A still larger cell might move (+4/+3), (+2/+1), (+1/0) and (0/−1) by up to as much again, either way.", "The level (−1/−3) takes more than one electron at once, but there the charge −2 lies 0.02 eV higher, so near that a negative U isn't shown.", "At a charge of +4, it has 4 N at 1.90 to 1.95 Å, and one Sc atom has moved 3.6 Å away from it. At a charge of +3, with one unpaired electron and 90% of the atoms' spin on one Ti, it has 5 N at 1.91 to 2.19 Å, and one Al atom has moved 1.0 Å away from it. At a charge of +2, with two unpaired electrons and 89% of the atoms' spin on one Ti, it has 6 N at 2.09 to 2.47 Å and 3 Al at 2.39 to 2.44 Å, and one Al atom has moved 1.0 Å away from it. At a charge of +1, with three unpaired electrons and 82% of the atoms' spin on one Ti, it has 6 N at 2.20 to 2.54 Å and 5 Al at 2.34 to 2.57 Å, and one Al atom has moved 1.0 Å away from it. At a charge of 0, with two unpaired electrons and 84% of the atoms' spin on one Ti, it has 6 N at 2.18 to 2.65 Å and 5 Al at 2.28 to 2.57 Å, and one Al atom has moved 0.9 Å away from it.", "At a charge of −2 it or the atoms near it can rearrange, but the best such structure that was found misses being stable by 0.02 eV where it comes nearest: it has 4 N at 2.10 to 2.48 Å and 1 Al at 2.30 Å, and one Al atom has moved 1.8 Å away from it.", "These energies put the crystal 84 meV per atom above its competing phases of other formulas, so it is taken as level with them, which narrows the chemical potentials' range or fixes them. From its element at 0 K, whatever else that would form, it costs 0.99 eV less.", "At a charge of +3 the defect can capture an electron from the conduction-band bottom, which frees 2.92 eV. The atoms then move, by 1.2 amu^½ Å in mass-weighted distance, and give 0.69 eV to phonons, so the emission peaks at 2.23 eV. Of that relaxation, 0.21 eV is the correction for the cell's size, mostly for the ions' polarisation beyond it. The motion and its forces are only those within the cell. By the forces that set off that motion, the phonons' mean energy is 79 meV, and so the Huang–Rhys factor is 8.7. That makes the band 0.55 eV wide at half its height in the cold, and 0.58 eV at 300 K. The two states' parabolas cross 1.8 eV up, which is the classical barrier to capture without light. Any error in HSE06's gap passes into these energies. Stiff modes rule the phonons' mean energy, so the Huang–Rhys factor is a lower bound. This isn't the light of a transition within Ti's own d or f shells, which wasn't calculated. In our tests of an earlier version of this method in GaN, emission peaks were 0.15 to 0.9 eV too low, or 4 to 26% of its gap.", "Where Ti has a partly filled d or f shell, its levels are less sure, since r²SCAN misplaces such a shell. The spin isn't settled, since in the first supercell, with four unpaired electrons the charge of 0 lies only about 0.06 eV higher than with two. That near the conduction-band bottom, and at so high a charge, (−1/−3) may not lie in the gap at all, given the error of the correction for the cell's size.", "N₂ is taken as no richer than at 1000 K and 1 bar, and all else is at 0 K. With the Fermi level less than 1.37 eV above the valence-band top its energy is below zero, so it would form until it had pushed the Fermi level back. No growth is in equilibrium with so unstable a crystal. ", "The size correction reaches 3.3 eV in the first supercell, so the energy at a charge of +4, +3 and −4 is less sure. The charge +3 is stable by only 0.01 eV, which is within this method's error, so it may not be stable at all. Its structure at a charge of −1 and −3 isn't described here, and may differ by bonds that are broken or made. HSE06 often makes so wide a gap too narrow, by a few tenths of an eV or, in the widest, by over 2 eV, so levels may lie further from one edge or both than is given, and one just inside the true gap may be missed. The edges' error also passes into the formation energies of charged states, and of those with a shallow or localised carrier.", "The chemical potentials rest on energies at 0 K in r²SCAN, by our DFT code, of the elements, the host and any competing phases, each relaxed within its symmetry and searched for lower magnetic states in small cells. Those phases were picked from lists of known and predicted crystals by earlier calculations and learned potentials' estimates, so one may have been missed. Unmeasured cells that seem to be only the host with a little of the guest weren't counted."], "on HSE06": ["Our DFT code then relaxed the perfect cell and 13 of the defect's structures in HSE06, on the same lattice. The perfect cell's atoms moved by up to 0.01 Å, which gained 0.01 eV, and the defect's structures were given the same moves beforehand. The valence-band top and the gap of 5.35 eV are HSE06's by our DFT code for the crystal's own cell, whose atoms were relaxed likewise, but on a k-mesh and with its symmetry kept. That hardly changed the gap.", "At each structure's end our DFT code searched for a lower electronic state, with the net spin free. The atoms were held in that search, so it can miss a state that is lower only once they have moved. For the states that count it found none more than 0.03 eV lower.", "Last, this hybrid relaxed the defect straight from each supplied structure. At +4 that gave the state that counts, whose gain on relaxing is from there.", "With r²SCAN, VASP also relaxed the states that are stable or nearly so in a larger supercell, of 128 atoms whose images lie 11.9 Å apart, and corrected them likewise. That changed their energies by +0.38 eV at +4, −0.10 eV at +3, 0.00 eV at +2, +0.15 eV at +1, +0.25 eV at 0, +0.38 eV at −1, +0.42 eV at −2 and +0.24 eV at −3. HSE06 wasn't run in that cell, and its energies at those charges are given the same changes. A still larger cell might move a level by up to as much again, either way. Any other charge takes the change of the nearest one that was repeated.", "As the Fermi level rises through the gap, the defect's charge goes from +4 to +3, then +2, then +1, then 0, then −3. (+4/+3) lies 2.30 eV above the valence-band top and 3.05 eV below the conduction-band bottom. (+3/+2) lies 2.34 eV above the valence-band top and 3.00 eV below the conduction-band bottom. (+2/+1) lies 3.80 eV above the valence-band top and 1.54 eV below the conduction-band bottom. (+1/0) lies 4.69 eV above the valence-band top and 0.66 eV below the conduction-band bottom. (0/−3) lies 5.12 eV above the valence-band top and 0.22 eV below the conduction-band bottom. It takes more than one electron at once (negative U), and there the charge −1 lies 0.04 eV higher and −2 lies 0.17 eV higher.", "Counting from the valence-band top, the study from r²SCAN's energies, in the same gap, has (+4/+3) at 2.40 eV; (+3/+2) at 2.43 eV; (+2/+1) at 3.74 eV; (+1/0) at 4.70 eV; (0/−1) at 5.10 eV; (−1/−3) at 5.22 eV.", "At a charge of +4, it has 4 N at 1.89 to 1.94 Å, and one Sc atom has moved 3.6 Å away from it. At a charge of +3, with one unpaired electron and 75% of the atoms' spin on one Ti, it has 5 N at 1.90 to 2.17 Å, and one Al atom has moved 1.0 Å away from it. At a charge of +2, with two unpaired electrons and 69% of the atoms' spin on one Ti, it has 6 N at 2.09 to 2.46 Å and 3 Al at 2.40 to 2.47 Å, and one Al atom has moved 1.0 Å away from it. At a charge of +1, with three unpaired electrons and 61% of the atoms' spin on one Ti, it has 6 N at 2.20 to 2.53 Å and 5 Al at 2.37 to 2.58 Å, and one Al atom has moved 1.0 Å away from it. At a charge of 0, with two unpaired electrons and 66% of the atoms' spin on one Ti, it has 6 N at 2.17 to 2.64 Å and 5 Al at 2.30 to 2.59 Å, and one Al atom has moved 0.9 Å away from it.", "At a charge of −2 it can rearrange, but the best such structure that was found misses being stable by 0.17 eV where it comes nearest: it has 4 N at 2.07 to 2.47 Å and 1 Al at 2.28 Å, and one Al atom has moved 1.8 Å away from it.", "The defect's own relaxation in HSE06 gained 0.02 eV at +4, 0.02 eV at +3, 0.02 eV at +2, 0.02 eV at +1, 0.03 eV at 0, 0.02 eV at −1, 0.02 eV at −2, 0.02 eV at −3 and 0.02 eV at −4.", "At a charge of +3 the defect can capture an electron from the conduction-band bottom, which frees 3.00 eV. The atoms then move, by 1.2 amu^½ Å in mass-weighted distance, and give 0.80 eV to phonons, so the emission peaks at 2.20 eV. Of that relaxation, 0.21 eV is the correction for the cell's size, mostly for the ions' polarisation beyond it. The motion and its forces are only those within the cell. By the forces that set off that motion, the phonons' mean energy is 82 meV, and so the Huang–Rhys factor is 9.7. That makes the band 0.61 eV wide at half its height in the cold, and 0.63 eV at 300 K. The two states' parabolas cross 1.5 eV up, which is the classical barrier to capture without light. Any error in HSE06's gap passes into these energies. Stiff modes rule the phonons' mean energy, so the Huang–Rhys factor is a lower bound. This isn't the light of a transition within Ti's own d or f shells, which wasn't calculated. This hybrid's light, as it's calculated here, wasn't checked against measurement.", "Where Ti has a partly filled d or f shell, its levels are less sure, since its starting structures and spins come mostly from semilocal functionals, and a hybrid too can misplace such a shell. That near the conduction-band bottom, and at so high a charge, (0/−3) may not lie in the gap at all, given the error of the correction for the cell's size.", "The charge +3 is stable by only 0.02 eV, which is within this method's error, so it may not be stable at all. HSE06 often makes so wide a gap too narrow, by a few tenths of an eV or, in the widest, by over 2 eV, so levels may lie further from one edge or both than is given, and one just inside the true gap may be missed."], "on DD-RSH-CAM": ["Our DFT code then relaxed the perfect cell and 13 of the defect's structures in DD-RSH-CAM, on the same lattice. The perfect cell's atoms moved by up to 0.01 Å, which gained 0.01 eV, and the defect's structures were given the same moves beforehand. The valence-band top and the gap of 6.00 eV are DD-RSH-CAM's by our DFT code for the crystal's own cell, whose atoms were relaxed likewise, but on a k-mesh and with its symmetry kept. That hardly changed the gap. DD-RSH-CAM's share of exact exchange falls from 100% at short range to 22% at long range, which is the inverse of the crystal's electronic permittivity, and is half way between at 0.3 Å.", "At each structure's end our DFT code searched for a lower electronic state, with the net spin free. The atoms were held in that search, so it can miss a state that is lower only once they have moved. For the states that count it found none more than 0.03 eV lower.", "Last, this hybrid relaxed the defect straight from each supplied structure. At +4 that gave the state that counts, whose gain on relaxing is from there.", "With r²SCAN, VASP also relaxed the states that are stable or nearly so in a larger supercell, of 128 atoms whose images lie 11.9 Å apart, and corrected them likewise. That changed their energies by +0.38 eV at +4, −0.10 eV at +3, 0.00 eV at +2, +0.15 eV at +1, +0.25 eV at 0, +0.38 eV at −1, +0.42 eV at −2 and +0.24 eV at −3. DD-RSH-CAM wasn't run in that cell, and its energies at those charges are given the same changes. A still larger cell might move a level by up to as much again, either way. Any other charge takes the change of the nearest one that was repeated.", "As the Fermi level rises through the gap, the defect's charge goes from +4 to +3, then +2, then +1, then 0, then −3. (+4/+3) lies 2.70 eV above the valence-band top and 3.31 eV below the conduction-band bottom. (+3/+2) lies 2.81 eV above the valence-band top and 3.19 eV below the conduction-band bottom. (+2/+1) lies 4.48 eV above the valence-band top and 1.52 eV below the conduction-band bottom. (+1/0) lies 5.30 eV above the valence-band top and 0.70 eV below the conduction-band bottom. (0/−3) lies 5.74 eV above the valence-band top and 0.27 eV below the conduction-band bottom. It takes more than one electron at once (negative U), and there the charge −1 lies 0.13 eV higher and −2 lies 0.32 eV higher.", "Counting from the valence-band top, the study from r²SCAN's energies, in HSE06's gap of 5.3 eV, has (+4/+3) at 2.40 eV; (+3/+2) at 2.43 eV; (+2/+1) at 3.74 eV; (+1/0) at 4.70 eV; (0/−1) at 5.10 eV; (−1/−3) at 5.22 eV. That puts (+4/+3) 2.94 eV, (+3/+2) 2.92 eV, (+2/+1) 1.61 eV, (+1/0) 0.64 eV, (0/−1) 0.25 eV and (−1/−3) 0.13 eV below HSE06's conduction-band bottom.", "At a charge of +4, it has 4 N at 1.88 to 1.93 Å, and one Sc atom has moved 3.6 Å away from it. At a charge of +3, with one unpaired electron and 77% of the atoms' spin on one Ti, it has 5 N at 1.90 to 2.17 Å, and one Al atom has moved 1.0 Å away from it. At a charge of +2, with two unpaired electrons and 71% of the atoms' spin on one Ti, it has 6 N at 2.10 to 2.46 Å and 3 Al at 2.39 to 2.48 Å, and one Al atom has moved 1.0 Å away from it. At a charge of +1, with three unpaired electrons and 62% of the atoms' spin on one Ti, it has 6 N at 2.21 to 2.53 Å and 5 Al at 2.37 to 2.58 Å, and one Al atom has moved 1.0 Å away from it. At a charge of 0, with two unpaired electrons and 70% of the atoms' spin on one Ti, it has 6 N at 2.18 to 2.65 Å and 5 Al at 2.31 to 2.59 Å, and one Al atom has moved 0.9 Å away from it.", "At a charge of −2 it can rearrange, but the best such structure that was found misses being stable by 0.32 eV where it comes nearest: it has 4 N at 2.07 to 2.49 Å and 1 Al at 2.29 Å, and one Al atom has moved 1.8 Å away from it.", "The defect's own relaxation in DD-RSH-CAM gained 0.03 eV at +4, 0.03 eV at +3, 0.03 eV at +2, 0.02 eV at +1, 0.05 eV at 0, 0.04 eV at −1, 0.04 eV at −2, 0.04 eV at −3 and 0.05 eV at −4.", "At a charge of +3 the defect can capture an electron from the conduction-band bottom, which frees 3.19 eV. The atoms then move, by 1.3 amu^½ Å in mass-weighted distance, and give 0.87 eV to phonons, so the emission peaks at 2.32 eV. Of that relaxation, 0.21 eV is the correction for the cell's size, mostly for the ions' polarisation beyond it. The motion and its forces are only those within the cell. By the forces that set off that motion, the phonons' mean energy is 85 meV, and so the Huang–Rhys factor is 10. That makes the band 0.64 eV wide at half its height in the cold, and 0.67 eV at 300 K. The two states' parabolas cross 1.5 eV up, which is the classical barrier to capture without light. Any error in DD-RSH-CAM's gap passes into these energies. Stiff modes rule the phonons' mean energy, so the Huang–Rhys factor is a lower bound. This isn't the light of a transition within Ti's own d or f shells, which wasn't calculated. This hybrid's light, as it's calculated here, wasn't checked against measurement.", "Where Ti has a partly filled d or f shell, its levels are less sure, since its starting structures and spins come mostly from semilocal functionals, and a hybrid too can misplace such a shell. That near the conduction-band bottom, and at so high a charge, (0/−3) may not lie in the gap at all, given the error of the correction for the cell's size.", "The charge +3 is stable by only 0.05 eV, which is within this method's error, so it may not be stable at all."]}, "run_times": ["HSE06 single point, with a search for lower states, in our DFT code, 2 runs (64 to 65 atoms): 113 to 422 s each on 8 vCPUs (AMD EPYC, Intel Xeon).", "HSE06 relaxation, with a search for lower states, in our DFT code, 13 runs (64 to 65 atoms): 65 to 2,190 s each on 8 vCPUs (AMD EPYC, Intel Xeon).", "HSE06 band edges of the host in our DFT code (16 atoms): 15 s on 16 vCPUs (AMD EPYC).", "HSE06 relaxation of the host's own cell in our DFT code (16 atoms): 73 s on 8 vCPUs (Intel Xeon).", "HSE06 band edges of the host in our DFT code (16 atoms): 43 s on 8 vCPUs (AMD EPYC).", "DD-RSH-CAM single point, with a search for lower states, in our DFT code, 2 runs (64 to 65 atoms): 198 to 680 s each on 8 vCPUs (AMD EPYC, Intel Xeon).", "DD-RSH-CAM relaxation, with a search for lower states, in our DFT code, 13 runs (64 to 65 atoms): 95 to 2,279 s each on 8 vCPUs (AMD EPYC, Intel Xeon).", "DD-RSH-CAM band edges of the host in our DFT code (16 atoms): 23 s on 16 vCPUs (AMD EPYC).", "DD-RSH-CAM relaxation of the host's own cell in our DFT code (16 atoms): 127 s on 8 vCPUs (Intel Xeon).", "DD-RSH-CAM band edges of the host in our DFT code (16 atoms): 192 s on 8 vCPUs (Intel Xeon).", "HSE06 relaxation, with a search for lower states, in our DFT code (65 atoms): 14 s on one H100.", "DD-RSH-CAM relaxation, with a search for lower states, in our DFT code (65 atoms): 23 s on one H100.", "HSE06 single point of a reference in our DFT code (2 atoms): 49 s on 8 vCPUs (Intel Xeon).", "r²SCAN single point, with a search for lower states, in our DFT code, 8 runs (64 to 65 atoms): 20 to 116 s each on 8 vCPUs (AMD EPYC, Intel Xeon).", "r²SCAN single point of a reference in our DFT code (2 atoms): 10 s on 8 vCPUs (AMD EPYC).", "G₀W₀ of the host in our DFT code (16 atoms): 19 s on 16 vCPUs (AMD EPYC).", "G₀W₀ of a doped supercell in our DFT code, 2 runs (65 atoms): 27 to 49 s each on 16 vCPUs (AMD EPYC, AMD EPYC 9755)."]}